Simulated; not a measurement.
{"property": "segregation of a dopant, solute or vacancy to a planar fault", "host": "Ru", "host_structure": "hcp", "fault": "I2 stacking fault on (0 0 0 1)", "guest": "P on a site of Ru", "series": ["Guests on sites of Ru at the I2 stacking fault on (0 0 0 1) in hcp Ru"], "definition": "A segregation energy is that of the cell with the guest at a site, less that with it at the reference, 11.8 Å from the fault's middle. A negative one means that the fault binds the guest.", "method": "r²SCAN, with plane waves and PAW, in a fixed periodic cell of 144 sites, in which the faults lie 26 Å apart and the guest 9.4 Å from its images. The learned potential PET-MAD, which knows no charge, relaxed 15 starts, with the guest or its neighbours pushed off each site. r²SCAN relaxed every atom, from each ideal site, keeping each start's symmetry. The plane waves faded out smoothly about a cutoff of 450 eV, with Gaussian smearing of 0.2 eV, and energies are taken to zero width. It was relaxed on 4×4×1 k-points, and its energy is on 7×7×2. The DFT code's search for lower electronic states ran on each final structure, on the coarser mesh, and included magnetic ones. PBEsol and RPBE repeated the main sites as single points on r²SCAN's structures, at 360 and 360 eV. The structures were scaled by 0.996 for PBEsol and 1.011 for RPBE, which brings the pure host to that functional's own volume. There is no spin–orbit coupling, and no vibration or temperature. Neighbours are listed out to 3.22 Å, or to 1.22 times the nearest one's distance if that is more.", "known_errors": "No segregation energy has been checked directly. The changes that they imply in an intrinsic fault's energy missed their check against four measured alloys of Cu and Ag, with 5 to 10% of solute: all fell, as measured, but the median error was 75% (8 mJ/m²), and the three of Cu fell too far. Wider or longer cells, or denser k-meshes, moved the energies of ten substitutional solutes in nonmagnetic elemental metals by 0.005 eV (5%) on average, and at most by 0.02. Larger cells weren't tried in compounds. A search with three times the starts and no symmetry changed one of 13 cases drawn at random, none of them an interstitial, by over 0.01 eV. That was Ni in TiN, by 0.06, which can leave its site in several directions. A metal's expansion is an estimate, corrected by the finer mesh's stress and a guessed stiffness, and can differ by 0.05 Å from its relaxed structure's.", "segregation_energy_on_the_site_nearest_the_fault's_middle_eV": {"r2SCAN": -0.423, "PBEsol": -0.389, "RPBE": -0.38}, "sites": [{"height_ang": -1.11, "segregation_energy_eV": {"r2SCAN": -0.423, "PBEsol": -0.389, "RPBE": -0.38}, "r2SCAN": {"without_the_guest": {"stacking": "cubic", "neighbours_ang": "3 Ru at 2.643, 6 Ru at 2.704, 3 Ru at 2.720", "bader_charge_e": -0.01}, "neighbours_ang": "2 Ru at 2.617, 2 Ru at 2.633, 1 Ru at 2.649, 1 Ru at 2.703, 2 Ru at 2.726, 2 Ru at 2.757, 2 Ru at 2.877", "move_off_the_site_ang": 0.12, "bader_charge_e": -0.4, "segregation_on_the_coarser_mesh_eV": -0.356}}, {"height_ang": -3.25, "segregation_energy_eV": {"r2SCAN": -0.173, "PBEsol": -0.168, "RPBE": -0.156}, "r2SCAN": {"without_the_guest": {"stacking": "hexagonal", "neighbours_ang": "3 Ru at 2.627, 3 Ru at 2.643, 6 Ru at 2.704", "bader_charge_e": 0.01}, "neighbours_ang": "3 Ru at 2.625, 2 Ru at 2.668, 1 Ru at 2.676, 2 Ru at 2.693, 2 Ru at 2.707, 2 Ru at 2.721", "move_off_the_site_ang": 0.06, "bader_charge_e": -0.38, "segregation_on_the_coarser_mesh_eV": -0.169}}, {"height_ang": -5.36, "segregation_energy_eV": {"r2SCAN": 0.024}, "r2SCAN": {"without_the_guest": {"stacking": "hexagonal", "neighbours_ang": "3 Ru at 2.627, 3 Ru at 2.648, 6 Ru at 2.704", "bader_charge_e": 0.0}, "neighbours_ang": "2 Ru at 2.609, 2 Ru at 2.614, 2 Ru at 2.643, 2 Ru at 2.676, 2 Ru at 2.720, 2 Ru at 2.755", "move_off_the_site_ang": 0.05, "bader_charge_e": -0.37, "segregation_on_the_coarser_mesh_eV": 0.025}}, {"height_ang": -9.63, "segregation_energy_eV": {"r2SCAN": -0.014}, "r2SCAN": {"without_the_guest": {"stacking": "hexagonal", "neighbours_ang": "6 Ru at 2.643, 6 Ru at 2.704", "bader_charge_e": 0.0}, "neighbours_ang": "2 Ru at 2.617, 2 Ru at 2.627, 1 Ru at 2.642, 1 Ru at 2.655, 2 Ru at 2.684, 2 Ru at 2.720, 2 Ru at 2.749", "move_off_the_site_ang": 0.04, "bader_charge_e": -0.38, "segregation_on_the_coarser_mesh_eV": -0.014}}, {"height_ang": -11.76, "role": "the reference", "stands_at_eV": 0.0, "r2SCAN": {"without_the_guest": {"stacking": "hexagonal", "neighbours_ang": "6 Ru at 2.641, 6 Ru at 2.704", "bader_charge_e": 0.0}, "neighbours_ang": "2 Ru at 2.597, 1 Ru at 2.625, 2 Ru at 2.641, 1 Ru at 2.669, 2 Ru at 2.678, 2 Ru at 2.719, 2 Ru at 2.753", "move_off_the_site_ang": 0.05, "bader_charge_e": -0.38}}], "change_in_the_fault's_energy_for_each_percent_of_those_sites_mJ_per_m2": {"about": "It's an estimate for dilute guests spread at random, with no segregation. One part sums the energies on the 6 atomic planes of Ru nearest the fault, and is uncertain by about 2.1, from the reference alone. The other is from the fault's own stress, as each per cent changes the lattice by −0.032%, taken as alike along all axes.", "r2SCAN": -30.0, "its_parts": {"from_the_sites": -28.9}}, "relaxation_volume_at_the_reference_from_the_cell's_pressure_r2SCAN_ang3": -1.3, "clean_fault_r2SCAN": {"energy_mJ_per_m2": 661, "expansion_along_the_normal_ang": 0.08, "volume_for_each_site_ang3": 13.54}, "perfect_crystal_r2SCAN": {"space_group": "P6_3/mmc (194)", "unstrained_cell_to_which_the_indices_refer": {"a_ang": 2.704, "b_ang": 2.704, "c_ang": 4.263, "alpha": 90.0, "beta": 90.0, "gamma": 120.0}, "bulk_modulus_at_fixed_shape_and_sites_GPa": 338}, "structures_r2SCAN": {"about": "The atoms are those nearest the guest, in Å from it, with z along the fault's normal.", "cell_ang": [[8.113, -4.684, 0.0], [0.0, 9.368, 0.0], [-1.352, -0.781, 25.654]], "at_a_height_of_-1.11_ang": ["P 0.000 0.000 0.000", "Ru -0.106 1.488 -2.151", "Ru 1.235 -0.836 -2.151", "Ru 1.251 2.317 -0.021", "Ru 2.632 -0.075 -0.021", "Ru 1.278 0.738 2.199", "Ru -1.437 -0.830 -2.134", "Ru -0.098 -1.636 2.178", "Ru -1.466 0.733 2.178", "Ru 1.269 -2.448 -0.024", "Ru -1.485 2.323 -0.024", "Ru -1.503 -2.453 -0.022", "Ru -2.876 -0.075 -0.022", "Ru 2.597 1.499 -2.163", "Ru 2.605 -1.617 2.191", "Ru -0.098 3.064 2.191", "Ru -0.104 -3.179 -2.159", "Ru -2.805 1.499 -2.159", "Ru -2.796 -1.614 2.189", "Ru -0.105 -0.061 -4.270", "Ru 3.941 2.275 -0.037", "Ru -0.104 1.498 4.327", "Ru 1.245 -0.840 4.327", "Ru 3.956 -0.840 -2.170", "Ru 1.251 3.846 -2.170", "Ru -0.119 4.614 -0.035", "Ru 3.936 -2.410 -0.035", "Ru -1.452 -0.838 4.324", "Ru -1.454 3.845 -2.173", "Ru 2.602 -3.182 -2.173"], "at_the_reference": ["P 0.000 0.000 0.000", "Ru 0.037 -1.532 2.097", "Ru -1.308 0.798 2.097", "Ru 1.376 0.794 2.090", "Ru 0.034 -1.529 -2.154", "Ru -1.307 0.794 -2.154", "Ru 1.370 0.791 -2.149", "Ru -1.335 -2.321 -0.030", "Ru -2.677 0.005 -0.030", "Ru 1.411 -2.325 -0.030", "Ru -1.308 2.384 -0.030", "Ru 1.381 2.382 -0.030", "Ru 2.753 0.005 -0.030", "Ru -2.676 -1.545 2.104", "Ru -2.677 -1.546 -2.162", "Ru 2.745 -1.545 2.103", "Ru 0.034 3.150 2.103", "Ru 2.740 -1.546 -2.162", "Ru 0.031 3.146 -2.162", "Ru 0.036 0.021 4.212", "Ru 0.032 0.018 -4.267", "Ru -1.317 -3.884 2.101", "Ru -4.022 0.801 2.101", "Ru 1.386 -3.884 2.102", "Ru -2.671 3.142 2.102", "Ru -4.022 -2.322 -0.030", "Ru 1.384 -3.887 -2.160", "Ru -2.674 3.142 -2.160", "Ru 0.037 -4.659 -0.030", "Ru -4.017 2.361 -0.030"]}, "run_times": ["r²SCAN relaxation of the perfect crystal, in the DFT code (2 atoms): 19 s on 8 vCPUs (AMD EPYC).", "r²SCAN relaxation of a fault, with single points of it and of the perfect crystal, in the DFT code (12 atoms): 246 s on 16 vCPUs (AMD EPYC).", "a search of a guest's sites and forms on the learned potential PET-MAD (144 atoms): 52 s on 16 vCPUs (Intel Xeon).", "r²SCAN runs of the wide cell without a guest, in the DFT code, 2 runs (144 atoms): 124 to 395 s each on 16 vCPUs (AMD EPYC).", "r²SCAN relaxation and single point of a guest at one site, in the DFT code, 5 runs (144 atoms): 2,064 to 2,225 s each on 16 vCPUs (AMD EPYC).", "PBEsol search for the perfect crystal's volume, in the DFT code (2 atoms): 7 s on 8 vCPUs (AMD EPYC).", "PBEsol single points on r²SCAN's structures, in the DFT code, 3 runs (144 atoms): 593 to 829 s each on 16 vCPUs (AMD EPYC).", "RPBE search for the perfect crystal's volume, in the DFT code (2 atoms): 9 s on 8 vCPUs (AMD EPYC).", "RPBE single points on r²SCAN's structures, in the DFT code, 3 runs (144 atoms): 679 to 822 s each on 16 vCPUs (AMD EPYC)."]}